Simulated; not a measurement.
{"material": "amorphous SiO₂/largely crystalline HfO₂ with an oxide layer of Gd", "family": "dipole layers between amorphous silica and largely crystalline hafnia", "design": {"dopant": "Gd", "codopant": null, "share": 50}, "added_cations_1e14_per_cm2": {"Gd": 7.26}, "method": "Learned potentials made this structure. NEP89 quenched the two films, and PET-MAD relaxed them, and then, with every mass set to 25 u, melted the middle of the stack at 5000 K, held it at 3200 K for 4.5 ps, cooled it to 1400 K in 9 ps and then to 100 K, and relaxed it. r²SCAN in VASP at 420 eV (PAW, Γ point, dipole correction) then relaxed it for up to 12 steps, towards 0.12 eV/Å. Atoms tagged 0 stayed where the potentials put them, and those tagged 2 moved as one body. A threshold shift is the vacuum step of a blank, which is the same stack with a layer of HfO₂, less this stack's. The learned potential is poor for open 4f shells, so it melted Y in place of Gd, and only the DFT relaxation tells the two apart. There Gd is trivalent, with its 4f electrons held in the core, so their levels are left out of the gap. Our DFT code has no PAW file of Eu, Gd or Yb with 4f in the core, so VASP calculated these cells. The undoped ones are our DFT code's.", "check_against_measurements": "This method missed its check: for six elements, differences between mean shifts were 0.32 V off, where 0.25 was allowed and predicting no change gives 0.44. That supports a large change's direction, and not its size. The other quantities are unchecked. Measured with Gd alone, in other stacks: about −0.35 V from a cap of unknown dose, though +0.11 V without the gate's silicon overlayer (Caraveo-Frescas et al., Applied Physics Letters, 2012).", "limits": "There is no silicon channel, gate metal or fixed charge, and the layer was put at the interface by hand. The potentials have no explicit long-range electrostatics. PET-MAD's energies favour large dipoles more than r²SCAN's do, so it probably exaggerates differences between layers. The slab's free faces can set its gap. The melt's height is fixed by an assumed volume for each oxide, which the added thickness mostly repeats.", "note": "This is one small glass. Its step scatters from glass to glass by 0.6 to 1.2 V, depending on the layer, so only the mean of many is a prediction. A state's shares are of its weight inside VASP's PAW spheres, and another division would give other shares.", "zero_of_the_shifts": "The blank only adds HfO₂ to HfO₂, which should shift nothing, yet its vacuum step lies 0.26 ± 0.05 V from that of the stack with no layer, for an unknown cause. So the zero of these shifts is unsure by about that much, and those from the blank were mostly more negative than the measured ones.", "threshold_shift_of_all_cells_V": {"mean": -0.396, "standard_error": 0.07, "cells": 127, "mean_from_the_stack_with_no_layer": -0.132}, "r2SCAN": {"vacuum_step_hafnia_less_silica_eV": -1.379, "slab_gap_eV": 4.305, "highest_filled_state_shares": {"Si": 0.0, "O": 0.92, "Hf": 0.03, "Gd": 0.05}, "lowest_empty_state_shares": {"Si": 0.0, "O": 0.15, "Hf": 0.85, "Gd": 0.0}, "threshold_shift_V": -0.404, "largest_force_left_eV_per_angstrom": 0.076, "dopants": {"Gd": {"effective_coordination_number": 5.93, "oxygen_bond_angstrom": 2.307, "share_of_its_oxygens_on_Si": 0.35, "share_of_its_oxygens_on_Hf": 0.74}}, "Si_O_Si_bridges": 41, "oxygens_on_one_Si": 14, "O_O_bonds": 0}, "structure_from_the_learned_potentials": {"cell_angstrom": [10.5, 10.5, 29.0], "elements": "Si Si Si O O Si O Si O O O O O Si O Si O Si O O O Si O O Si O O O O O Si Si Si O Si Si O Si O O O O Si O Si O O O O O Si Si O O O Si Si O O O Si O O Si O O O O O O O O O O Hf O Hf Hf Hf O O Hf O O O O O O Hf Hf O Hf Hf O O Hf Hf O O Hf Hf Hf O O O Hf O Hf O Hf Hf O O O O O Hf O O Hf O O O O O O O O O O Hf O O O O O Hf O O Hf O O O Hf O Gd Gd Gd O Gd O Gd O Gd O O O O O O Gd O Gd O", "tags": "01111111100001010101110111110010001100111110011111000000000100001001011121112222112112211221212212122121211122121112112211112121121122212122222111111111111111111111", "positions_angstrom": [[6.223, 4.49, 6.381], [6.09, 4.327, 9.509], [8.429, 2.562, 10.352], [4.701, 4.683, 12.962], [9.274, 6.237, 13.844], [1.389, 5.599, 10.753], [1.014, 4.865, 9.342], [8.412, 9.105, 11.158], [0.652, 5.088, 12.163], [4.187, 0.811, 5.731], [7.568, 8.087, 5.832], [6.368, 3.982, 7.909], [7.666, 4.291, 5.633], [0.193, 5.434, 13.768], [9.73, 7.758, 7.313], [3.894, 4.282, 11.6], [4.166, 2.169, 7.925], [8.017, 0.85, 12.996], [9.373, 4.705, 7.568], [8.531, 1.828, 11.788], [2.965, 5.525, 11.081], [1.754, 10.168, 12.537], [4.89, 8.663, 6.186], [9.989, 9.191, 10.824], [7.982, 6.288, 14.891], [6.136, 5.895, 9.799], [7.7, 7.899, 15.039], [7.258, 10.212, 10.614], [3.679, 10.112, 8.024], [10.27, 10.38, 7.041], [7.477, 0.167, 9.039], [9.988, 9.17, 8.055], [6.169, 7.696, 6.641], [6.127, 0.39, 8.206], [6.322, 7.483, 9.871], [5.233, 4.809, 14.495], [9.416, 6.224, 5.284], [9.2, 7.764, 5.779], [9.782, 3.321, 9.956], [4.751, 3.838, 10.294], [1.028, 9.375, 13.752], [7.777, 7.7, 10.706], [0.936, 8.675, 10.266], [8.571, 9.499, 8.732], [10.389, 3.931, 8.58], [5.244, 8.308, 10.698], [8.255, 1.559, 9.095], [7.251, 3.626, 10.381], [0.944, 7.11, 10.515], [6.442, 0.767, 13.261], [9.216, 4.729, 5.937], [3.746, 9.859, 6.404], [6.428, 7.874, 8.265], [5.076, 3.48, 5.776], [2.205, 9.547, 5.864], [0.645, 10.102, 5.708], [0.906, 2.618, 6.038], [0.977, 9.071, 8.675], [0.717, 1.18, 5.236], [6.614, 5.648, 14.298], [3.995, 2.358, 6.305], [5.842, 6.102, 6.343], [2.51, 2.918, 5.912], [4.596, 0.791, 8.687], [4.529, 0.911, 10.252], [0.59, 2.769, 7.658], [10.373, 3.712, 5.362], [2.082, 9.362, 11.148], [10.183, 8.895, 5.013], [3.252, 10.479, 13.115], [2.898, 3.109, 12.067], [0.006, 3.868, 14.19], [9.734, 4.632, 22.165], [7.867, 8.294, 19.844], [7.976, 4.545, 17.946], [4.168, 5.589, 15.512], [0.985, 0.497, 22.458], [6.234, 8.405, 23.555], [2.73, 3.158, 23.557], [6.234, 9.879, 22.166], [2.308, 8.963, 19.283], [9.734, 1.984, 19.915], [6.234, 1.906, 21.972], [0.965, 0.688, 20.303], [6.339, 5.787, 18.16], [4.482, 1.862, 23.93], [0.984, 1.867, 23.93], [8.365, 5.608, 16.268], [6.425, 2.019, 19.812], [9.734, 3.16, 23.558], [2.735, 9.882, 22.172], [9.548, 7.053, 19.838], [6.231, 3.157, 23.557], [3.066, 3.692, 18.876], [0.984, 7.115, 23.931], [9.737, 8.409, 23.559], [6.017, 8.915, 15.868], [2.734, 1.909, 21.972], [4.827, 0.097, 16.2], [4.484, 0.495, 22.457], [4.482, 5.743, 22.451], [0.967, 9.965, 18.124], [6.237, 7.155, 21.968], [4.503, 5.878, 20.284], [7.98, 1.862, 23.928], [2.956, 7.23, 19.884], [7.642, 10.21, 16.181], [1.274, 2.671, 13.026], [7.985, 7.112, 23.924], [0.983, 5.748, 22.454], [6.23, 7.093, 19.739], [0.98, 4.309, 23.984], [8.16, 3.21, 19.618], [2.561, 0.884, 18.094], [2.719, 6.238, 17.861], [4.482, 4.303, 23.978], [2.556, 1.999, 19.803], [1.076, 6.26, 20.236], [9.74, 1.911, 21.974], [2.735, 8.407, 23.557], [4.206, 8.234, 15.105], [0.797, 3.27, 19.907], [9.829, 0.889, 18.26], [8.024, 0.728, 20.347], [7.982, 4.304, 23.98], [7.92, 5.877, 20.36], [9.736, 9.882, 22.171], [9.744, 5.485, 18.555], [0.405, 0.024, 16.175], [6.233, 4.629, 22.165], [1.222, 4.736, 18.559], [6.021, 8.45, 17.732], [4.485, 7.11, 23.924], [2.733, 7.158, 21.97], [9.745, 7.161, 21.971], [4.437, 1.124, 20.212], [7.983, 5.744, 22.453], [10.055, 8.55, 18.507], [2.731, 4.631, 22.169], [7.984, 0.493, 22.457], [4.486, 9.552, 23.982], [7.983, 9.554, 23.983], [0.986, 9.557, 23.987], [2.742, 7.066, 15.826], [5.982, 3.167, 18.203], [4.361, 10.008, 18.525], [5.024, 10.159, 11.808], [6.478, 1.752, 16.311], [4.677, 8.395, 19.964], [10.26, 2.242, 15.982], [5.444, 3.493, 15.422], [8.107, 9.863, 18.411], [6.321, 0.651, 18.399], [9.516, 9.487, 14.815], [1.322, 6.272, 14.603], [2.144, 8.77, 16.705], [0.819, 3.759, 17.011], [8.993, 1.126, 14.261], [0.881, 0.978, 12.142], [8.29, 2.923, 16.778], [4.552, 4.658, 17.592], [8.436, 9.689, 12.711], [2.69, 10.46, 15.307], [1.774, 1.905, 14.708]]}, "structure_after_r2SCAN": {"cell_angstrom": [10.5, 10.5, 29.0], "elements": "Si Si Si O O Si O Si O O O O O Si O Si O Si O O O Si O O Si O O O O O Si Si Si O Si Si O Si O O O O Si O Si O O O O O Si Si O O O Si Si O O O Si O O Si O O O O O O O O O O Hf O Hf Hf Hf O O Hf O O O O O O Hf Hf O Hf Hf O O Hf Hf O O Hf Hf Hf O O O Hf O Hf O Hf Hf O O O O O Hf O O Hf O O O O O O O O O O Hf O O O O O Hf O O Hf O O O Hf O Gd Gd Gd O Gd O Gd O Gd O O O O O O Gd O Gd O", "tags": "01111111100001010101110111110010001100111110011111000000000100001001011121112222112112211221212212122121211122121112112211112121121122212122222111111111111111111111", "positions_angstrom": [[6.223, 4.49, 6.381], [6.069, 4.303, 9.489], [8.417, 2.571, 10.342], [4.67, 4.426, 12.796], [9.303, 6.154, 13.701], [1.421, 5.558, 10.684], [1.057, 4.831, 9.279], [8.416, 9.061, 11.08], [0.666, 4.998, 12.053], [4.187, 0.811, 5.731], [7.568, 8.087, 5.832], [6.368, 3.982, 7.909], [7.666, 4.291, 5.633], [0.202, 5.32, 13.641], [9.73, 7.758, 7.313], [3.825, 4.158, 11.442], [4.166, 2.169, 7.925], [8.086, 0.802, 12.958], [9.373, 4.705, 7.568], [8.56, 1.818, 11.767], [2.996, 5.5, 11.008], [1.775, 10.112, 12.406], [4.89, 8.663, 6.186], [10.0, 9.113, 10.803], [7.958, 6.097, 14.676], [6.092, 5.864, 9.801], [7.567, 7.682, 14.736], [7.27, 10.204, 10.587], [3.679, 10.112, 8.024], [10.27, 10.38, 7.041], [7.48, 0.176, 9.021], [9.988, 9.17, 8.055], [6.169, 7.696, 6.641], [6.127, 0.39, 8.206], [6.308, 7.447, 9.852], [5.25, 4.617, 14.287], [9.416, 6.224, 5.284], [9.2, 7.764, 5.779], [9.761, 3.353, 9.96], [4.696, 3.759, 10.143], [1.079, 9.251, 13.584], [7.776, 7.657, 10.647], [0.951, 8.614, 10.233], [8.571, 9.499, 8.732], [10.389, 3.931, 8.58], [5.246, 8.275, 10.692], [8.263, 1.567, 9.084], [7.204, 3.594, 10.395], [0.94, 7.053, 10.464], [6.527, 0.805, 13.346], [9.216, 4.729, 5.937], [3.746, 9.859, 6.404], [6.428, 7.874, 8.265], [5.076, 3.48, 5.776], [2.205, 9.547, 5.864], [0.645, 10.102, 5.708], [0.906, 2.618, 6.038], [0.977, 9.071, 8.675], [0.717, 1.18, 5.236], [6.699, 5.307, 14.021], [3.995, 2.358, 6.305], [5.842, 6.102, 6.343], [2.51, 2.918, 5.912], [4.596, 0.791, 8.687], [4.541, 0.886, 10.256], [0.59, 2.769, 7.658], [10.373, 3.712, 5.362], [2.141, 9.286, 11.052], [10.183, 8.895, 5.013], [3.251, 10.493, 12.988], [2.745, 3.032, 11.814], [-0.036, 3.762, 14.045], [9.769, 4.408, 21.881], [7.911, 8.03, 19.588], [7.965, 4.376, 17.761], [4.241, 5.504, 15.262], [1.02, 0.273, 22.174], [6.269, 8.181, 23.271], [2.765, 2.935, 23.273], [6.269, 9.655, 21.882], [2.339, 8.772, 19.101], [9.745, 1.763, 19.66], [6.268, 1.683, 21.688], [0.99, 0.463, 20.034], [6.326, 5.604, 17.914], [4.517, 1.638, 23.646], [1.019, 1.643, 23.646], [8.333, 5.502, 16.097], [6.462, 1.81, 19.54], [9.768, 2.937, 23.274], [2.77, 9.658, 21.888], [9.588, 6.807, 19.57], [6.266, 2.934, 23.273], [3.101, 3.502, 18.716], [1.019, 6.891, 23.647], [9.772, 8.186, 23.275], [6.024, 8.741, 15.62], [2.769, 1.685, 21.688], [4.886, -0.066, 15.974], [4.518, 0.271, 22.173], [4.516, 5.52, 22.167], [1.001, 9.754, 17.947], [6.272, 6.932, 21.684], [4.534, 5.673, 20.035], [8.014, 1.638, 23.644], [2.992, 7.026, 19.624], [7.688, 9.966, 15.915], [1.174, 2.577, 12.842], [8.02, 6.888, 23.64], [1.018, 5.525, 22.17], [6.253, 6.88, 19.482], [1.015, 4.085, 23.7], [8.201, 2.983, 19.374], [2.565, 0.71, 17.824], [2.755, 6.071, 17.641], [4.517, 4.08, 23.694], [2.578, 1.792, 19.543], [1.11, 6.035, 19.985], [9.775, 1.688, 21.69], [2.769, 8.184, 23.273], [4.212, 8.117, 14.856], [0.801, 3.021, 19.565], [9.857, 0.685, 18.008], [8.053, 0.505, 20.086], [8.017, 4.081, 23.696], [7.95, 5.627, 20.065], [9.771, 9.658, 21.886], [9.797, 5.243, 18.301], [0.475, -0.195, 16.005], [6.268, 4.405, 21.881], [1.276, 4.545, 18.313], [6.061, 8.256, 17.474], [4.52, 6.886, 23.64], [2.767, 6.935, 21.686], [9.779, 6.937, 21.687], [4.47, 0.914, 19.941], [8.017, 5.52, 22.169], [10.119, 8.314, 18.28], [2.766, 4.408, 21.885], [8.018, 0.27, 22.173], [4.521, 9.328, 23.698], [8.017, 9.33, 23.699], [1.021, 9.334, 23.703], [2.794, 6.929, 15.62], [6.056, 3.006, 17.987], [4.392, 9.802, 18.258], [5.08, 10.121, 11.818], [6.57, 1.564, 15.974], [4.707, 8.166, 19.7], [10.346, 2.076, 15.87], [5.373, 3.322, 15.258], [8.127, 9.626, 18.151], [6.375, 0.485, 18.115], [9.574, 9.248, 14.656], [1.336, 6.16, 14.463], [2.241, 8.595, 16.558], [1.062, 3.666, 16.685], [9.111, 0.997, 14.185], [0.835, 0.866, 11.981], [8.345, 2.802, 16.577], [4.549, 4.422, 17.324], [8.405, 9.64, 12.636], [2.719, 10.368, 15.176], [1.758, 1.806, 14.482]]}, "run_times": ["melt and quench of 2 cells with the learned potential PET-MAD, 64 runs (164 atoms): 2,354 to 4,982 s each on 4 vCPUs (AMD EPYC, Intel Xeon).", "r²SCAN relaxation in VASP, 128 runs (164 atoms): 1,077 to 14,718 s each on 16 vCPUs (AMD EPYC, Intel Xeon).", "HSE06 single point in VASP, 4 runs (164 atoms): 1,086 to 1,858 s each on 16 vCPUs (AMD EPYC)."]}